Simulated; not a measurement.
{"formula": "Rb3NpSb3Se8", "space_group": "R-3m", "property": "refractive index and optical absorption", "method": {"name": "r²SCAN+rVV10 by independent particles, moved to HSE06's gap, without excitons, local fields, phonons or spin–orbit coupling", "program": "dft", "known_error": "We have no test on magnets, and in our tests on 54 other crystals with direct gaps over 1.2 eV, it missed the refractive index measured below the gap by 3% on average."}, "notes": ["In a magnet one shift for all transitions is crude, and those within an ion's own shell, which colour many such crystals, are missing. With Np, spin–orbit coupling could lower the edge by anything from almost nothing to about 1.2 eV, and no value from this spectrum is corrected for that. If p, d or f levels of Np and Sb form a band edge, spin–orbit coupling mixes them, which can brighten a weak or forbidden transition, though not one that parity forbids, and can shrink the spread between polarisations. r²SCAN+rVV10 misplaces the f levels of Np, so the transitions from or to them are unreliable.", "Spin–orbit coupling, which is left out, splits a partly filled f shell, and may change the gap and this spectrum markedly.", "The onsets share the error of HSE06's gap. We have no test on such magnets, and in our tests on four magnetic dioxides of actinides HSE06 missed the measured gap by 0.3 eV on average.", "The remaining notes are on the crystal's structure and ground state.", "A partly filled 5f shell has several states in r²SCAN, and a calculation can end in one that is up to 0.1 eV per atom above the lowest, with another gap and another ranking of the magnetic orders.", "The ground state's moments on neptunium are the spins alone, without the orbital moments that spin–orbit coupling brings. The real moments on neptunium, and their order, may be quite different, or they may vanish.", "r²SCAN puts the filled 5f levels of neptunium too high and the empty ones too low, so the real gap may be much wider than r²SCAN's.", "r²SCAN+rVV10 can choose the wrong magnetic order, or give one to a crystal that really has none."], "caution": "Some of these results are doubtful; see the notes after them.", "values": {"refractive_index_at_long_wavelengths": 2.86, "electronic_permittivity": 8.15, "refractive_index_at_589_nm": 3.33, "refractive_index_at_589_nm_by_polarisation": {"across c": 3.54, "along c": 2.88}, "birefringence_at_long_wavelengths": 0.392, "birefringence_at_589_nm": 0.657, "abbe_number": null, "onset_of_direct_absorption_at_1_per_μm_eV": 1.91, "onset_above_band_gap_eV": 0.47, "onset_of_direct_absorption_at_10_per_μm_eV": 2.66, "direct_absorption_at_589_nm_per_μm": 1.9, "efficiency_of_an_ideal_solar_cell_0.5_μm_thick_by_direct_absorption_percent": 16.8}, "structure": {"cell": {"a": 8.334, "c": 24.14}, "sites": [["Rb", "9d", 0.5, 0, 0.5], ["Np", "3a", 0, 0, 0], ["Sb", "9e", 0.5, 0, 0], ["Se", "6c", 0, 0, 0.2667], ["Se", "18h", 0.164, 0.836, 0.0646]], "relaxed_in": "r²SCAN+rVV10", "starting_structure": "a calculated one from the Alexandria database"}, "ground_state": {"method": "r²SCAN+rVV10", "program": "dft", "energy_above_hull_meV_per_atom": 31, "magnetic_order": "antiferromagnetic"}, "notes_on_the_results": {"notes": ["Every transition is moved up by 0.49 eV, which makes the least direct gap 1.52 eV, as in HSE06. The band gap in HSE06 is 1.44 eV, and without phonons nothing is absorbed between the two.", "The transition across r²SCAN+rVV10's least direct gap is forbidden or nearly so: its Kane energy 2|p|²/m is under 0.01 eV. The first transition at that point whose mean Kane energy is 1 eV or more lies 0.87 eV higher.", "Direct absorption that is under 1 per μm, but can still matter in a thick piece, begins at the least direct gap of 1.52 eV.", "Some polarisation reaches 1 per μm at 1.88 eV, and at 2.38 eV all of them do, a spread of 0.50 eV. By axis, it is first reached at 1.89 eV across c and 2.38 eV along c. In between, the strongest absorption falls back to 1.6 per μm, at 2.33 eV.", "Up to 9 eV, the mean ε₂, smoothed by 0.1 eV, has peaks of 16 at 3.6 eV and 3.0 at 8.0 eV.", "Light of 589 nm lies above the direct gap, so the index there is the real part of a complex one, which we haven't tested and which can change fast with the wavelength. The mean index rises by 0.4731 from 656 to 486 nm, for an Abbe number of 4.9, which doesn't count, since the crystal absorbs at or near those wavelengths.", "Sunlight (AM1.5G) offers 31.1 mA/cm² above the band gap of 1.44 eV, of which a film 500 nm thick on a mirror, with no reflection at its front, absorbs 16.1 by direct transitions. With only the radiative loss of a perfect absorber with that gap, a film's efficiency would be 16.8%.", "The order of its spins splits polarisations that the given structure makes alike, so the spread of the onsets is unsure, and the birefringence may owe something to that order.", "The remaining notes are on the crystal's structure and ground state.", "The spins lie 8.3 Å or more apart and hardly couple, so they would be paramagnetic at all but the lowest temperatures."]}, "run_times": {"this_property": ["HSE06 single point with band energies, 2 runs (30 atoms, 8 k-points, bands at 6 k-points, spin-polarised): 24 to 30 min each on 32 vCPUs (Intel Xeon).", "PBEsol+U single point, 2 runs (30 atoms, 4 k-points, spin-polarised): 54 s to 2.0 min each on 4 vCPUs (Intel Xeon).", "PBEsol+U search for the lowest filling of the orbitals (30 atoms, 4 k-points, spin-polarised, light settings): 5.9 min on 16 vCPUs (Intel Xeon).", "r²SCAN+rVV10 single point with independent-particle optics, 2 runs (30 atoms, 54 k-points, spin-polarised): 4.6 min (1 k-point for the optics, 73 empty bands) and 2.8 h (191 empty bands, k·p interpolation between the k-points) on 16 vCPUs (Intel Xeon).", "Together these used 77 vCPU-hours."]}}